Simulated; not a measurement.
{"formula": "CdAl2Se4", "space_group": "I-4", "property": "Pockels effect", "method": {"name": "r²SCAN perturbation theory for χ⁽²⁾, the Raman tensors and the Born charges, and r²SCAN+rVV10 finite displacements for the vibrations at Γ, in a clamped cell at 0 K and at low optical frequency", "program": "The DFT code, with our own scripts for combining those by Veithen, Gonze and Ghosez's formula", "known_error": "In our tests on ten bulk crystals with gaps over 1.5 eV in r²SCAN, a main entry was typically 16% from the measured one and 0.6 to 1.3 times it, but three or four times off against films of AlN and GaN, and other entries were rougher."}, "notes": ["r is in Voigt's notation, with x, y and z along a, b and c. Symmetry gives the entries that aren't listed, and all change sign in the inverted crystal.", "Each largest value is over all polarisations of the light and directions of the field. The field's sense, which isn't given, is the one that makes r positive, and its parts' signs follow that.", "A field E changes the refractive index n by −n³rE/2.", "The remaining notes are on the crystal's structure and ground state.", "The gap in r²SCAN+rVV10 is typically 20 to 30% too narrow, by our tests."], "caution": "The crystal's structure or ground state is in some doubt; see the notes after the results.", "values": {"largest_r_pm_per_V": 3.03, "largest_n3r_pm_per_V": 40.2, "largest_n3r_over_the_permittivity_along_the_field_pm_per_V": 4.77, "of_the_largest_r": {"light_polarised": "at θ = 51° from z and φ = 40° from x", "field": "at θ = 63° from z and φ = 41° from x", "electrons_part_pm_per_V": 2.32, "ions_part_pm_per_V": 0.72, "clamped_permittivity_along_the_field": 8.42, "vibrations_that_give_most": [{"frequency_cm-1": 67, "part_pm_per_V": 0.83, "kinetic_energy": "58% on Se and 37% on Cd"}]}, "r_pm_per_V": {"r41": 2.74, "r63": 2.24, "r51": 0.42, "r13": 0.36}, "electrons_parts_pm_per_V": {"r41": 1.99, "r63": 1.95, "r51": 0.43, "r13": 0.42}, "ions_parts_pm_per_V": {"r41": 0.75, "r63": 0.28, "r51": -0.01, "r13": -0.06}, "refractive_indices_for_light_polarised": {"across c": 2.375, "along c": 2.353}}, "structure": {"cell": {"a": 5.774, "c": 10.72}, "sites": [["Cd", "2a", 0, 0, 0], ["Al", "2b", 0, 0, 0.5], ["Al", "2c", 0, 0.5, 0.25], ["Se", "8g", 0.2343, 0.228, 0.3623]], "relaxed_in": "r²SCAN+rVV10", "starting_structure": "a measured one from the Crystallography Open Database"}, "ground_state": {"method": "r²SCAN+rVV10", "program": "dft", "energy_above_hull_meV_per_atom": 0, "magnetic_order": "none"}, "notes_on_the_results": {"notes": ["The electrons' response keeps r²SCAN's own gap, which is about 2.7 eV on its k-mesh, though a mesh can miss the band edges. The cell is clamped, as above its acoustic resonances, so the part that a piezoelectric strain adds is left out.", "The product n³r is largest for about the same light and field as r.", "The ratio of n³r to the clamped permittivity along the field is largest for about the same light and field as r.", "The remaining notes are on the crystal's structure and ground state.", "Learned potentials relaxed some other structures of this formula and put them higher, and DFT didn't calculate them, so one may still be lower."]}, "run_times": {"this_property": ["r²SCAN DFPT Raman tensors and χ⁽²⁾ with their ground state (7 atoms, 4×4×4 k-mesh, 9×9×9 k-mesh for the density and further k-points of its own for the field's response): 2.0 min on 16 vCPUs (AMD EPYC).", "r²SCAN+rVV10 finite-difference Γ-point phonons with their ground state (7 atoms, 5×5×5 k-mesh): 41 s on 16 vCPUs (AMD EPYC).", "r²SCAN DFPT permittivity and Born charges with their ground state (7 atoms, 5×5×5 k-mesh, further k-points of its own for the field's response): 24 s on 16 vCPUs (AMD EPYC).", "Together these used 49 vCPU-minutes."]}}